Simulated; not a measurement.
{"formula": "Ba3ZnSb2O9", "space_group": "P6_3/mmc", "property": "dielectric response", "method": {"name": "r²SCAN perturbation theory, at 0 K", "program": "dft", "known_error": "In our tests against measurements, in r²SCAN, electronic permittivities of main-group and closed-shell compounds were typically 4% too high (65 crystals), and static ones under 20 were 4% off (85, mostly measured at room temperature)."}, "notes": ["The indices and the reflectance, at normal incidence, hold well below the gap and above the vibrations, and the polarisability is by Clausius and Mossotti's relation. A single permittivity is a mean over directions, and the single index and the reflectance follow from the mean electronic permittivity. The principal indices are listed lowest first, and the birefringence is their spread.", "Tensors have x along a and y in the plane of a and b, and a Born tensor is that of the atom at its site's listed position, with a row for each direction of the field. An element's sites are numbered in the structure's order.", "The listed frequencies are harmonic, at Γ and transverse, with each degenerate set given once. Stability away from Γ wasn't calculated.", "The values leave out spin–orbit coupling.", "The remaining notes are on the crystal's structure and ground state.", "The gap in r²SCAN is typically 20 to 30% too narrow, by our tests."], "values": {"static_permittivity": 19.8, "electronic_permittivity": 3.96, "ionic_permittivity": 15.9, "refractive_index": 1.99, "principal_refractive_indices": [1.978, 1.978, 2.01], "birefringence": 0.032, "reflectance_below_the_gap": 0.109, "electronic_polarisability_Å3_per_formula_unit": 25.6, "static_permittivity_tensor": [[18.3, 0, 0], [0, 18.3, 0], [0, 0, 22.8]], "electronic_permittivity_tensor": [[3.91, 0, 0], [0, 3.91, 0], [0, 0, 4.04]], "born_charges_e": [{"site": "Ba1", "mean": 2.72, "tensor": [[2.8, 0, 0], [0, 2.8, 0], [0, 0, 2.56]]}, {"site": "Ba2", "mean": 2.81, "tensor": [[2.85, 0, 0], [0, 2.85, 0], [0, 0, 2.72]]}, {"site": "Zn", "mean": 2.82, "tensor": [[2.84, 0, 0], [0, 2.84, 0], [0, 0, 2.78]]}, {"site": "Sb", "mean": 4.15, "tensor": [[3.83, 0, 0], [0, 3.83, 0], [0, 0, 4.81]]}, {"site": "O1", "mean": -2.12, "tensor": [[-1.76, 0, 0], [0, -2.06, 0], [0, 0, -2.55]]}, {"site": "O2", "mean": -2.18, "tensor": [[-1.85, 0, 0], [0, -2.57, -0.42], [0, -0.45, -2.12]]}], "infrared_active_frequencies_cm-1": [89, 96, 103, 120, 173, 185, 190, 278, 287, 386, 489, 505, 651, 698], "permittivity_that_each_adds": [0.04, 3.57, 1.21, 4.33, 2.37, 1.09, 0.02, 0.47, 1.2, 0.69, 0.12, 0.31, 0.38, 0.06], "other_optical_frequencies_cm-1": [40, 46, 53, 58, 81, 91, 95, 97, 104, 108, 114, 117, 120, 128, 143, 164, 164, 172, 173, 203, 228, 230, 237, 268, 281, 292, 307, 314, 361, 385, 385, 399, 414, 417, 487, 582, 608, 610, 612, 612, 652, 732, 749, 754], "highest_polar_longitudinal_frequency_cm-1": 727}, "measured": ["Measured: static permittivity 13 (ceramic, at 7.7 GHz)."], "structure": {"cell": {"a": 5.865, "c": 14.493}, "sites": [["Ba", "2b", 0, 0, 0.25], ["Ba", "4f", "1/3", "2/3", 0.088], ["Zn", "2a", 0, 0, 0], ["Sb", "4f", "1/3", "2/3", 0.6516], ["O", "6h", 0.5185, 0.037, 0.25], ["O", "12k", 0.1693, 0.3386, 0.5841]], "relaxed_in": "r²SCAN", "starting_structure": "a measured one from the Crystallography Open Database"}, "ground_state": {"method": "r²SCAN", "program": "dft", "energy_above_hull_meV_per_atom": 0, "magnetic_order": "none"}, "notes_on_the_results": {"notes": ["Of the 15.9 that the ions add to the mean permittivity, 4.33 comes from the vibration at 120 cm⁻¹ (kinetic energy 54% Ba, 19% O and 19% Sb), 3.57 from that at 96 cm⁻¹ (52% Ba, 25% Sb and 20% O) and 2.37 from that at 173 cm⁻¹ (77% Zn and 15% O). The polar vibrations' mean frequency, weighted by what each adds and taken over inverse squares, is 130 cm⁻¹.", "The lowest optical vibration's kinetic energy is 60% O, 23% Sb and 18% Ba, and the highest one's 94% O.", "The structure's symmetry forbids piezoelectricity."]}, "run_times": {"this_property": ["r²SCAN DFPT Γ-point phonons, permittivity and Born charges with their ground state (30 atoms, 32 k-points, 32-point k-mesh for the density and further k-points of its own for the field's response): 83 s on 16 vCPUs (AMD EPYC)."]}}